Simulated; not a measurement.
{"formula": "SrCuO2", "space_group": "P4/mmm", "property": "vacancy", "of": {"defect": "Sr vacancy", "charge": 0}, "method": {"name": "r²SCAN supercell, relaxed in a fixed cell", "program": "dft", "known_error": "In 25 pure metals the vacancy's energy was 0.3 eV from the measured one on average and up to 1.1 eV off; no alloy or metallic compound was checked, and of magnetic compounds only two oxides, whose O vacancies were 0.3 and 0.9 eV too high."}, "notes": ["It is in an antiferromagnetic supercell of 80 atoms that repeats every 11.1 Å.", "In the compound the chemical potential of Sr is at most its element's, and wherever it is lower, the vacancy costs less by as much.", "The remaining notes are on the crystal's structure and ground state.", "Without a U, r²SCAN can turn an insulating oxide or halide with moments into a metal.", "r²SCAN can give a metal moments that are too large, or that the real one lacks, and can choose the wrong order."], "values": {"formation_energy_with_its_atom_put_in_its_element_eV": 7.8, "the_same_with_no_atom_moved_eV": 8.87, "element_as": "fcc Sr (space group Fm-3m, ferromagnetic in r²SCAN, unlike the real metal; the moments lower it by about 8 meV per atom)", "change_of_net_moment_muB": 0.0}, "structure": {"cell": {"a": 3.909, "c": 3.445}, "sites": [["Sr", "1a", 0, 0, 0], ["Cu", "1d", 0.5, 0.5, 0.5], ["O", "2e", 0, 0.5, 0.5]], "relaxed_in": "r²SCAN", "starting_structure": "a calculated one from the Open Quantum Materials Database"}, "ground_state": {"method": "r²SCAN", "program": "dft", "energy_above_hull_meV_per_atom": 9, "magnetic_order": "antiferromagnetic"}, "notes_on_the_results": {"notes": ["A magnetic order or a slight distortion makes its Sr atoms unlike, and this is the cheapest that was calculated.", "Relaxing moves the nearest atoms: 8 O by 0.14 Å outwards on average.", "A learned potential (PET-OMat) gave DFT its first guesses, and found no other low minimum by pushing the atoms around this vacancy. Also relaxed: another Sr, 0.01 eV higher (its largest move is O's 0.15 Å).", "The remaining notes are on the crystal's structure and ground state.", "The crystal lies 9 meV per atom above another structure of this formula, one from the Materials Project in space group Cmcm."]}, "run_times": {"this_property": ["The learned potential PET-OMat, relaxations of a supercell with a vacancy (79 atoms, 2 defect positions): 52 s on 16 vCPUs (AMD EPYC).", "r²SCAN relaxation in a fixed cell, 3 runs (16 k-points, spin-polarised): from 73 s to 1.7 min (both of those: 79 atoms, 5 steps) on 16 vCPUs (AMD EPYC), summing to 4.4 min.", "r²SCAN single point, 5 runs (spin-polarised): from 58 s (79 atoms, 16 k-points) to 8.2 min (79 atoms, 192 k-points) on 16 vCPUs (AMD EPYC), summing to 22 min.", "r²SCAN single point (16 atoms, 80 k-points, spin-polarised): 27 s on 4 vCPUs (AMD EPYC).", "Together these used 7.3 vCPU-hours.", "Its runs, timed or not, include those on the perfect crystal, but not any shared ones behind its element's energy."]}}